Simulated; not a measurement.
{"formula": "Ba2ZrWO6", "space_group": "I4/mmm", "property": "refractive index and optical absorption", "method": {"name": "r²SCAN+U by independent particles, moved to HSE06's gap, without excitons, local fields, phonons or spin–orbit coupling", "program": "dft", "known_error": "We have no test on magnets, and in our tests on 54 other crystals with direct gaps over 1.2 eV, it missed the refractive index measured below the gap by 3% on average."}, "notes": ["Those differ slightly, which adds to the error of any difference between the runs, and can by itself fail a check.", "In a magnet one shift for all transitions is crude, and those within an ion's own shell, which colour many such crystals, are missing. If p, d or f levels of W form a band edge, spin–orbit coupling mixes them, which can brighten a weak or forbidden transition, though not one that parity forbids, and can shrink the spread between polarisations.", "Spin–orbit coupling, which is left out, may change the gap and this spectrum.", "The onsets share the error of HSE06's gap. In our one test on a magnet of a 4d or 5d metal HSE06's gap was about 2 eV wider than the measured one, and in 44 magnetic insulators of 3d metals it missed by 0.7 eV on average.", "The remaining notes are on the crystal's structure and ground state.", "The gap in r²SCAN+U may be too narrow, but a U on Mo or W can also open a gap in a crystal that is really a metal.", "The magnetic orders were compared without spin–orbit coupling, which is strong on W, and can change which is lowest.", "r²SCAN+U can choose the wrong magnetic order, or give one to a crystal that really has none."], "caution": "Some of these results are doubtful; see the notes after them.", "values": {"refractive_index_at_long_wavelengths": 2.34, "electronic_permittivity": 5.46, "refractive_index_at_589_nm": 2.61, "refractive_index_at_589_nm_by_polarisation": {"across c": 2.55, "along c": 2.71}, "birefringence_at_long_wavelengths": 0.044, "birefringence_at_589_nm": 0.164, "abbe_number": null, "onset_of_direct_absorption_at_1_per_μm_eV": 2.48, "onset_above_band_gap_eV": 2.16, "onset_of_direct_absorption_at_10_per_μm_eV": 2.57, "direct_absorption_at_589_nm_per_μm": 0.065, "efficiency_of_an_ideal_solar_cell_0.5_μm_thick_by_direct_absorption_percent": 0.5}, "structure": {"cell": {"a": 5.829, "c": 8.402}, "sites": [["Ba", "4d", 0, 0.5, 0.25], ["Zr", "2a", 0, 0, 0], ["W", "2b", 0, 0, 0.5], ["O", "4e", 0, 0, 0.249], ["O", "8h", 0.2551, 0.2551, 0]], "relaxed_in": "r²SCAN+U (U = 3 eV on W)", "starting_structure": "a calculated one from the Alexandria database"}, "ground_state": {"method": "r²SCAN+U", "program": "dft", "energy_above_hull_meV_per_atom": 32, "magnetic_order": "antiferromagnetic"}, "notes_on_the_results": {"notes": ["Every transition is moved down by 0.30 eV, which makes the least direct gap 0.49 eV, as in HSE06. The band gap in HSE06 is 0.32 eV, and without phonons nothing is absorbed between the two.", "The transition across r²SCAN+U's least direct gap is forbidden or nearly so: its Kane energy 2|p|²/m is under 0.01 eV. The first transition at that point whose mean Kane energy is 1 eV or more lies 2.01 eV higher.", "Direct absorption that is under 1 per μm, but can still matter in a thick piece, begins at the least direct gap of 0.49 eV.", "Some polarisation reaches 1 per μm at 2.47 eV, and at 2.57 eV all of them do, a spread of 0.10 eV. By axis, it is first reached at 2.57 eV across c and 2.47 eV along c.", "Up to 7 eV, the mean ε₂, smoothed, has peaks of 7.6 at 2.8 eV and 5.6 at 6.4 eV.", "Light of 589 nm lies above the direct gap, so the index there is the real part of a complex one, which we haven't tested and which can change fast with the wavelength. The mean index rises by 0.7657 from 656 to 486 nm, for an Abbe number of 2.1, which doesn't count, since the crystal absorbs at or near those wavelengths.", "Sunlight (AM1.5G) offers 68.6 mA/cm² above the band gap of 0.32 eV, of which a film 500 nm thick on a mirror, with no reflection at its front, absorbs 9.3 by direct transitions. With only the radiative loss of a perfect absorber with that gap, a film's efficiency would be 0.5%.", "Where absorption is strong near so narrow a direct gap, a small error in that gap changes the index greatly, even at long wavelengths. So the index, the permittivity and any birefringence may be far off.", "HSE06 can hold up moments and open a false gap in a compound of a 4d or 5d metal that is really a metal, as many ruthenates and molybdates are.", "The remaining notes are on the crystal's structure and ground state.", "The lowest calculated mixture of competing phases rests on the fitted energy of W, with which that metal's compounds are usually off by 0.1 eV for each of its atoms, and seldom by over 0.3. Alloys and other metal-rich compounds of W are left out in r²SCAN+U, and one of them might lower the mixture."]}, "run_times": {"this_property": ["HSE06 single point with band energies (20 atoms, 24 k-points, bands at 5 k-points, spin-polarised): 1.7 min on 16 vCPUs (AMD EPYC).", "PBEsol+U single point, 2 runs (20 atoms, 8 k-points, spin-polarised): 8 to 9 s each on 4 vCPUs (AMD EPYC).", "PBEsol+U search for the lowest filling of the orbitals (20 atoms, 8 k-points, spin-polarised, light settings): 42 s on 4 vCPUs (AMD EPYC).", "HSE06 single point with band energies (20 atoms, 24 k-points, bands at 5 k-points, spin-polarised): 5.0 min on 16 vCPUs (AMD EPYC).", "r²SCAN+U single point with independent-particle optics, 2 runs (20 atoms, 150 k-points, spin-polarised): 49 s (1 k-point for the optics, 67 empty bands) and 35 min (101 empty bands) on 16 vCPUs (AMD EPYC).", "Together these used 12 vCPU-hours."]}}